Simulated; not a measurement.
{"step": "MoCp(CO)2(NO)* + O* → Mo(cyclo[CCHCHCHCH])(CO)2(NO)* + OH*", "covered_by": "O*, 20 in the cell, or 11.4 a nm²", "abbreviations": {"Cp": "cyclopentadienyl, C5H5"}, "face": "Mo(110)", "about": "Part of a network of reactions for the thermal atomic layer deposition of Mo on itself. The slab was cut from the crystal at rev-vdW-DF2's lattice (a = 3.149 Å), and is 6.7 Å thick, with its lowest 50% of atoms held. In rev-vdW-DF2's tests of this slab with Cl, CO and an adatom, a finer k-mesh than the energies' moved an energy of adsorption by up to 0.03 eV (1.5%), a wider cell (where the site was the same) by 0.02 eV (0.8%), and more held layers by 0.02 eV (0.9%), where the percentages are of those energies' mean size. ", "method": "Plane-wave PAW DFT in our DFT code. rev-vdW-DF2 made the structures and vibrations, from starts that learned potentials proposed, and r²SCAN+rVV10, optB88-vdW and RPBE are single points on those structures. optB88-vdW is close kin to rev-vdW-DF2, so their agreement shows little. RPBE has no dispersion, so it binds large fragments too weakly, to the slab and to each other. A star marks what is adsorbed. Energies are electronic, with no zero-point energy unless they say so. PET-MAD ran with D3 dispersion. The slab is Mo100, with its lowest 50 atoms held, in a cell of 1.75 nm² by 25 Å, with a dipole correction. Its k-mesh is 2×2 shifted for structures and 3×3 for energies, which are extrapolated from a Gaussian smearing of 0.2 eV. Each energy had a search for lower electronic states. rev-vdW-DF2's also tested for a magnet, and the other methods have spin only where it found one. In a bond or a structure the slab's atoms are marked (s) and the layer's (l), and z is from the slab's highest atom under the layer alone. Atoms count as bonded within 1.22 times the sum of their covalent radii plus 0.1 Å, and hollows of different stacking aren't told apart. Wavenumbers are with the slab held still, so by the reduced mass the stretch of a bond to one of its atoms is too low, by up to about half where that atom is much the lighter. The layer is held still too, so the stretch of a heavy atom's bond to one of its light atoms can be several times too low. The layer's copies are spectators, and whatever the equation names is added to them. Every structure has that same count, which stay whole on the slab but are arranged anew, and its energy is taken against the layer alone, as its own search arranged it, which needn't be the lowest way. What is added can squeeze the spectators into the rest of a small cell, which can cost more than on a wide face at this coverage. Only a metal atom that is added, bare or in a complex, may bond to spectators, and not if one of its ligands is their like. Any other bond to one counts as another species, and so as another step. Whether such a layer would form, or last at a process's temperature, isn't tested here. Each reactant and product is at its lowest found, in a cell of its own with the whole layer. But MoCp(CO)2(NO)* was sought by landing the free molecule, so a lower form may lie behind a barrier. A path may pass through such a form, and the values still count from the given one.", "the_layer_alone_in_rev-vdW-DF2": {"copies_by_their_bonds": {"O to 3 Mo": 16, "O to 4 Mo": 4}}, "search": "The learned potential PET-MAD began 18 scans and 40 guesses with the bonds half made, tried tops in 112 further arrangements of the spectators, and refined the lowest. A further search put DFT's top on the clean face among the spectators. DFT tried only the lowest few paths, and a lower one may exist. Moves between sites, of the spectators too, are taken to be faster than the step.", "known_errors": ["Against 15 barriers of small molecules on Ru, Rh, Ir and NiAl, derived from measurements (three are those of functionals that match molecular beams, one of them RPBE), the mean absolute error was 0.41 eV (46% of the mean size) in rev-vdW-DF2, 0.50 (55%) in r²SCAN+rVV10, 0.35 (39%) in optB88-vdW and 0.16 (18%) in RPBE. On average rev-vdW-DF2 put the 7 from the gas 0.56 eV (77%) too low, the 5 splittings on the surface 0.29 eV (31%) too low and the 3 recombinations 0.28 eV (22%) too high. In rev-vdW-DF2, 29 differences between them of over 0.2 eV (0.87 on average) were 58% off, and 86% had the right sign. So rev-vdW-DF2 missed our pass mark (0.2 eV and 25%, with differences under 50% off and 85% right in sign). RPBE met it. Trends between faces are barely tested. No measured case had a halogen, a precursor or a large ligand, or was on Mo or a silicide.", "In all 26 whole reactions that were checked against tabulated enthalpies (of metal halides, carbonyls and RuO₄), all four methods put the way from the gaseous precursor to the film too far uphill, by a mean 1.6 to 1.9 eV a molecule (47% to 57% of the mean size). Their spread doesn't show this error, and how it's shared among the steps is unknown.", "That check is of clean faces. Among spectators only two values were checked, water's binding among O on Ru and CO's barrier to burning among O on Rh (with 0.44 of a layer, against the measured 0.5), and the mean absolute error was 0.18 eV (20% of the mean size) in rev-vdW-DF2, 0.33 (37%) in r²SCAN+rVV10, 0.18 (21%) in optB88-vdW and 0.27 (30%) in RPBE. These are too few for a pass.", "A lower arrangement may exist. A fragment that is no step's reactant has seldom had such a start.", "Of 161 random states and tops on covered faces, a search twice as long from another seed found one lower by over 0.1 eV for 29 (18%), by 1.12 eV at most, and only a higher one for 25. It found one for 1 of the 2 that had none.", "In 14 random cases with no spin in the narrower cells, VASP's r²SCAN+rVV10 gave the saddles' heights over their two ends within 0.008 eV of this program's on average (1.0% of their mean size), and 0.04 eV at worst."], "outcome": "The top is a saddle that was converged on DFT's forces, with a negative curvature along its mode. DFT relaxations from its two sides gave the structures before and after it. Those could stop at 0.05 eV/Å, so either may be a shelf and no true minimum.", "top_above_the_reactants_eV": {"covered": {"rev-vdW-DF2": 2.19, "r²SCAN+rVV10": 2.34, "optB88-vdW": 2.17}, "clean": {"rev-vdW-DF2": 2.59, "r²SCAN+rVV10": 2.7, "optB88-vdW": 2.6, "RPBE": 2.67}}, "rise_of_the_top_from_the_clean_face_eV": {"rev-vdW-DF2": 3.52, "r²SCAN+rVV10": 3.63, "optB88-vdW": 3.38, "RPBE": 3.86, "range": "0.48 eV, 13% of their mean size (0.25 eV without RPBE)", "signs": "agree"}, "rates": {"about": "By transition-state theory, at kT/h over the highest in free energy of the top and the two sides, with no tunnelling, diffusion or count of equivalent paths. Where two fragments meet, a constant is per site, and is to be multiplied by both coverages. The adsorbate's atoms vibrate harmonically on a rigid slab, with imaginary modes and those under 50 cm⁻¹ raised to that, which understates the entropy of what is loosely bound. They leave out the layer's own vibrations and the entropy of its arrangements. The products apart have no energy here, so no rise to them is counted.", "°C": [200, 300, 400], "forward": {"rev-vdW-DF2_zero_point_change_to_the_top_eV": -0.12, "rev-vdW-DF2_prefactor_over_the_top_at_300_°C_per_s": "6.3e+12", "log10_rate_constant_per_s": {"rev-vdW-DF2": [-9.3, -5.4, -2.7], "r²SCAN+rVV10": [-10.8, -6.7, -3.7], "optB88-vdW": [-9.1, -5.2, -2.5], "RPBE": [-9.4, -5.5, -2.7], "range": [1.7, 1.5, 1.2], "range_without_RPBE": [1.7, 1.5, 1.2]}}}, "in_rev-vdW-DF2": {"apart": {"MoCp(CO)2(NO)*": "Mo to 3 Mo; C to 2 Mo; O to 1 Mo; N to 2 Mo; O to 2 Mo", "O*": "O to 3 Mo"}, "along_the_path": {"before": {"eV_against_the_top_on_the_structures_mesh": -1.53, "parting_C10–H11_Å": 1.08, "forming_H11–O18_Å": 2.33, "bonded": "Mo to 3 Mo; N to 2 Mo; O to 2 Mo; O to 3 Mo"}, "top": {"eV_against_the_top_on_the_structures_mesh": 0.0, "parting_C10–H11_Å": 1.45, "forming_H11–O18_Å": 1.12, "bonded": "Mo to 3 Mo; C to 1 Mo; H to 1 Mo; N to 2 Mo; O to 2 Mo; O to 3 Mo"}, "after": {"eV_against_the_top_on_the_structures_mesh": -0.45, "parting_C10–H11_Å": 2.62, "forming_H11–O18_Å": 0.98, "bonded": "Mo to 3 Mo; C to 1 Mo; N to 2 Mo; O to 2 Mo; O to 3 Mo"}}, "at_the_top": {"bonds_to_the_slab_Å": {"Mo1–Mo(s)": [2.96, 3.06, 3.13], "C10–Mo(s)": [2.44], "H11–Mo(s)": [2.14], "N16–Mo(s)": [2.03, 2.06], "O17–Mo(s)": [2.11, 2.14], "O18–Mo(s)": [2.04, 2.09, 2.21]}, "own_bonds_Å": {"Mo1–C2": 2.3, "Mo1–C4": 2.32, "C2–C4": 1.43, "Mo1–C6": 2.35, "C4–C6": 1.43, "Mo1–C8": 2.32, "C6–C8": 1.41, "Mo1–C10": 2.3, "C2–C10": 1.44, "C8–C10": 1.47, "Mo1–C12": 2.01, "C12–O13": 1.15, "Mo1–C14": 2.02, "C14–O15": 1.15, "Mo1–N16": 2.06, "N16–O17": 1.43}, "bader_charge_e": -1.74, "bader_charges_e": {"Mo1": 1.25, "C2": -0.11, "C4": -0.12, "C6": -0.1, "C8": -0.15, "C10": -0.48, "C12": 0.88, "O13": -1.08, "C14": 0.82, "O15": -1.07, "N16": -0.73, "O17": -0.69, "O18": -1.08}, "work_function_eV": {"the_layer_alone": 6.07, "with_it": 5.32}, "wavenumbers_cm-1": "764i 52 69 82 94 100 124 141 167 185 206 338 354 357 373 377 394 401 417 423 440 444 470 496 534 560 578 586 643 652 780 821 827 834 853 899 925 992 1038 1054 1082 1115 1166 1274 1333 1391 1396 1559 1966 1995 3128 3137 3148 3161", "to_the_nearest_spectators_Å": ["H9–O(l) 2.16", "O18–O(l) 2.57", "O15–O(l) 2.72"], "structure_Å": "Mo1 0.00 0.00 2.51; C2 -1.26 1.78 3.26; H3 -0.99 2.80 3.01; C4 -0.81 1.07 4.41; H5 -0.17 1.46 5.19; C6 -1.40 -0.24 4.39; H7 -1.28 -1.02 5.14; C8 -2.18 -0.33 3.22; H9 -2.74 -1.22 2.91; C10 -2.11 0.92 2.46; H11 -3.49 0.91 2.03; C12 1.25 -1.25 3.48; O13 1.91 -1.94 4.12; C14 1.56 1.23 2.87; O15 2.36 1.89 3.36; N16 -0.26 -1.60 1.25; O17 -0.19 -3.01 1.48; O18 -4.32 0.66 1.32; Mo(s) -1.63 -0.82 -0.03; Mo(s) 1.06 -0.81 -0.12; Mo(s) 0.03 1.68 -0.05; Mo(s) -2.68 1.62 0.19; Mo(s) -1.58 -3.59 -0.04; Mo(s) 1.19 -3.57 -0.02; Mo(s) -4.36 -0.83 -0.14; Mo(s) -5.48 1.68 -0.02; O(l) -3.01 -2.03 0.94; O(l) -6.89 0.76 1.13; O(l) 3.00 3.31 1.12"}}, "notes": ["Some of the clean face's values are from a cell of another width."], "doubts": ["Some of these results are doubtful; see the notes after them."], "notes_on_the_results": {"doubts": ["In rev-vdW-DF2 2 of 4 starts of MoCp(CO)2(NO)* on the clean face didn't stay as they were. The lowest of those became MoCpN(CO)2* + O*, 3.82 eV below the given state, which may be short-lived.", "On PET-MAD 39 of 112 starts of MoCp(CO)2(NO)* on the clean face broke up, so it may split as it lands. Its state is only the lowest that stayed whole."]}, "run_times": ["a search for a fragment's layers with the learned potential PET-MAD (137 atoms): 3,365 s on 16 vCPUs (AMD EPYC).", "anneals by molecular dynamics, and relaxations with a learned potential, and not DFT (120 atoms): 127 s on one shared H100.", "relaxations with a learned potential, and not DFT (120 atoms): 2 s on one shared H100.", "rev-vdW-DF2 relaxation of a slab in our DFT code, 5 runs (120 atoms): 97 to 499 s each on 16 vCPUs (AMD EPYC, Intel Xeon).", "rev-vdW-DF2 single point on a slab in our DFT code, with a search for lower electronic states, 3 runs (120 atoms): 42 to 709 s each on 16 vCPUs (AMD EPYC).", "a search for a fragment's poses with the learned potential PET-MAD (117 atoms): 1,291 s on 16 vCPUs (AMD EPYC).", "a search for a step's saddles with the learned potential PET-MAD, 3 runs (118 to 138 atoms): 2,248 to 6,296 s each on 16 vCPUs (AMD EPYC, Intel Xeon).", "a search for a fragment's poses among spectators with the learned potential PET-MAD (137 atoms): 1,540 s on 16 vCPUs (Intel Xeon).", "rev-vdW-DF2 search for a saddle and its ends in our DFT code, with the learned potential PET-MAD choosing the steps, 3 runs (138 atoms): 1,143 to 1,899 s each on 16 vCPUs (AMD EPYC).", "r²SCAN+rVV10 single point on a slab in our DFT code, with a search for lower electronic states, 2 runs (120 to 138 atoms): 326 to 465 s each on 16 vCPUs (AMD EPYC).", "optB88-vdW single point on a slab in our DFT code, with a search for lower electronic states, 2 runs (120 to 138 atoms): 104 to 118 s each on 16 vCPUs (AMD EPYC).", "RPBE single point on a slab in our DFT code, with a search for lower electronic states, 2 runs (120 to 138 atoms): 114 to 140 s each on 16 vCPUs (AMD EPYC, Intel Xeon).", "a run of our DFT code that needed more memory (138 atoms): 348 s on 16 vCPUs (AMD EPYC).", "rev-vdW-DF2 single point on a slab in our DFT code, with a search for lower electronic states (138 atoms): 605 s on 32 vCPUs (Intel Xeon).", "rev-vdW-DF2 force constants of an adsorbate by finite differences in our DFT code, 3 runs (138 atoms): 1,998 to 5,179 s each on 16 vCPUs (AMD EPYC, Intel Xeon)."]}